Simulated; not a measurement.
{"guest": "O", "face": "tetragonal MoSi₂(112)", "about": "O on the face and between the atoms under it. That bears on whether it gathers at the face of a growing film of MoSi2, or is buried in it. The face was cut from the crystal with a = 3.22, c = 7.87 Å, with Si outermost. Its outer atoms shift off their symmetric places, in patterns that lie within 0.02 eV a cell of one another.", "coverage": "1 O atom in the cell, or 1.2 on each nm²", "method": "Plane-wave PAW DFT in VASP 6.6.1, with its usual datasets at 450 eV. rev-vdW-DF2 made the structures, from the proposals of the learned potential PET-MAD. RPBE, BEEF-vdW and r²SCAN+rVV10 are single points on those, with all lengths scaled to each one's own lattice. The face is an ideal one, in a small cell with no other defect, and energies are electronic unless they say otherwise. The slab is Mo20Si48, 10.3 Å thick with its lowest 20 atoms held, in a cell of 0.83 nm² by 24 Å. Its k-mesh is 3×2 shifted for structures and 4×4 shifted for energies, which are extrapolated from a Gaussian smearing of 0.2 eV, and have a dipole correction. The slab's runs have no spin, and each state was tested for a magnet from one start in rev-vdW-DF2. As the clean slab relaxed, an atom moved by 0.34 Å from the ideal cut. Against rev-vdW-DF2's, lengths are +0.5% in RPBE, +0.0% in BEEF-vdW, -0.5% in r²SCAN+rVV10. A depth is measured from the surface that a ball of radius 4 Å traces as it rolls over the film's nuclei. An atom is on the face where that is negative, shallow down to 2.15 Å, and deep from there to 4.3 Å.", "search": "PET-MAD relaxed 224 starts of the atom, on the face and under it, and found 53 minima that leave the other atoms on their sites. DFT relaxed the lowest few of each zone, and also started in up to three shallow holes where PET-MAD has no minimum. A zone's state is the lowest that ended there. Any structure in which whole planes of the film had slid was set aside, even if lower, since these values are for the unfaulted film. PET-MAD then tried 0 bands between near minima, and 0 pushes of the atom. A top is the highest saddle that DFT converged on the lowest route that was found between two states, and was followed down on both sides. A route may begin at any site on the face whose depth is less than −0.8 Å, since moves along the face are taken to be easier. A lower state or route may exist, and a hop this near the face needn't have the bulk's barrier. Last, as a test, each buried state with a film atom over 0.6 Å off its clean site was shaken at random, by about 0.08 Å an atom, and relaxed again. One such shake can miss an unstable state.", "known_errors": ["Our check against measurements, mostly quoted ones, had only lone atoms in pure metals, with no halogen and only two on a lattice site. It added the interstitials' zero-point energies. For the deepest H's energy against the enthalpy of solution in the bulk, in 14 cases (H), rev-vdW-DF2 was off by a mean 0.11 eV (24% of their mean size), and by 21% in the changes between them, which met our mark. The first figure is 42% in RPBE, 52% in BEEF-vdW and 23% in r²SCAN+rVV10. For the face's state against the deepest, beside the enthalpy of segregation, in 15 cases (C, S, Si and H), rev-vdW-DF2 was off by a mean 0.29 eV (23% of their mean size), and by 56% in the changes between them, which missed our mark. The first figure is 25% in RPBE, 25% in BEEF-vdW and 30% in r²SCAN+rVV10. Those on a lattice site were off by 0.70 eV (50%) and 0.75 eV (79%), against measurements that we had marked beforehand as weak.", "For the barriers against measured ones, most of which are of diffusion in the bulk and were set beside the inner hop's, in 15 cases (C, H, N and O), rev-vdW-DF2 was off by a mean 0.24 eV (18% of their mean size), and by 34% in the changes between them, which missed our mark. The first figure is 17% in RPBE, 19% in BEEF-vdW and 19% in r²SCAN+rVV10.", "In random samples, the differences between a case's states and tops moved by a mean 0.01 eV (1% of their mean size) and at most 0.10 eV, in 174 cases, with two more k-points each way in rev-vdW-DF2. Lone atoms' formation energies then moved by a mean 0.01 eV (1% of their mean size) and at most 0.14 eV, in 171 cases. The Bader charges' grid wasn't tested.", "Our DFT code, a second code with its own datasets, differed on the energies between states and tops by a mean 0.02 eV (1% of their mean size) and at most 0.14 eV, in 122 cases, and in r²SCAN+rVV10 by a mean 0.02 eV (1% of their mean size) and at most 0.15 eV, in 122 cases. It didn't repeat the formation energies.", "On lattice sites, a larger slab moved those differences in rev-vdW-DF2 by a mean 0.11 eV (13% of their mean size) and at most 0.53 eV, in 18 cases, and the formation energies by a mean 0.09 eV (5% of their mean size) and at most 0.59 eV, in 20 cases.", "Between the atoms, a larger slab moved those differences in rev-vdW-DF2 by a mean 0.08 eV (4% of their mean size) and at most 0.37 eV, in 9 cases, and the formation energies by a mean 0.05 eV (4% of their mean size) and at most 0.20 eV, in 9 cases.", "With three times the starts, on the same potential, 1 of 119 states and 1 of 15 tops were new or over 0.05 eV lower."], "states": {"on the face": {"formation_energy_eV": {"from": "H2O less H2, in the gas", "rev-vdW-DF2": -0.93, "RPBE": -0.58, "BEEF-vdW": -0.84, "r²SCAN+rVV10": -1.0, "range": "0.42 eV, 50% of their mean size", "signs": "agree"}, "in_rev-vdW-DF2": {"depth_Å": -1.33, "height_over_the_clean_face's_outermost_atoms_Å": 0.82, "nearest_neighbours_Å": {"Si": [1.72, 1.72]}, "bader_charge_e": -1.58, "largest_move_of_a_film_atom_Å": 0.31, "strain_energy_of_the_film_without_its_guests_on_the_structures_mesh_eV": 0.33, "wavenumbers_cm-1": "191 519 574", "it_and_its_neighbours_Å": "O 0.00 0.00 0.82; Si -0.56 1.16 -0.32; Si 1.48 -0.38 0.03"}}, "shallow": {"formation_energy_eV": {"from": "H2O less H2, in the gas", "rev-vdW-DF2": 1.55, "RPBE": 2.22, "BEEF-vdW": 1.83, "r²SCAN+rVV10": 1.9, "range": "0.67 eV, 36% of their mean size", "signs": "agree"}, "energy_over_that_on_the_face_eV": {"rev-vdW-DF2": 2.47, "RPBE": 2.79, "BEEF-vdW": 2.67, "r²SCAN+rVV10": 2.9, "range": "0.43 eV, 16% of their mean size", "signs": "agree"}, "in_rev-vdW-DF2": {"depth_Å": 0.41, "height_over_the_clean_face's_outermost_atoms_Å": -0.79, "nearest_neighbours_Å": {"Si": [1.77, 2.15]}, "bader_charge_e": -1.4, "largest_move_of_a_film_atom_Å": 1.18, "strain_energy_of_the_film_without_its_guests_on_the_structures_mesh_eV": 1.99, "wavenumbers_cm-1": "276 347 530", "it_and_its_neighbours_Å": "O 0.00 0.00 -0.79; Si 0.89 0.83 0.50; Si 0.38 -1.93 -1.66"}}, "deep": {"formation_energy_eV": {"from": "H2O less H2, in the gas", "rev-vdW-DF2": 2.46, "RPBE": 3.11, "BEEF-vdW": 2.86, "r²SCAN+rVV10": 2.79, "range": "0.65 eV, 23% of their mean size", "signs": "agree"}, "energy_over_that_on_the_face_eV": {"rev-vdW-DF2": 3.39, "RPBE": 3.68, "BEEF-vdW": 3.71, "r²SCAN+rVV10": 3.79, "range": "0.40 eV, 11% of their mean size", "signs": "agree"}, "in_rev-vdW-DF2": {"depth_Å": 2.78, "height_over_the_clean_face's_outermost_atoms_Å": -3.44, "nearest_neighbours_Å": {"Si": [1.8, 1.8], "Mo": [2.03, 2.14]}, "bader_charge_e": -1.57, "largest_move_of_a_film_atom_Å": 0.49, "strain_energy_of_the_film_without_its_guests_on_the_structures_mesh_eV": 1.62, "wavenumbers_cm-1": "416 479 586", "it_and_its_neighbours_Å": "O 0.00 0.00 -3.44; Si 1.12 -1.03 -4.40; Si -1.40 0.14 -2.31; Mo 1.16 1.61 -3.02; Mo -1.31 0.28 -5.11"}}}, "barriers": {"rates": "By transition-state theory for one atom, at kT/h over the highest in free energy of the top and the two states, with no tunnelling or count of equivalent paths. Only that atom vibrates, harmonically and as in rev-vdW-DF2, with modes under 50 cm⁻¹ raised to that. At a top it has the two modes across its own motion.", "°C": [200, 300, 400], "from the face to the shallow state": "rev-vdW-DF2's band along the straight way found no saddle, so any is too slight for it to resolve. The barrier is then about the rise from the lower state to the higher, and the way back is nearly free.", "from the shallow state to the deep state": {"route": "PET-MAD had no route, so DFT searched from the straight line between the two states.", "inward": {"rev-vdW-DF2_zero_point_change_to_the_top_eV": -0.01, "rev-vdW-DF2_prefactor_at_300_°C_per_s": "5.2e+12"}, "outward": {"rev-vdW-DF2_zero_point_change_to_the_top_eV": -0.03, "rev-vdW-DF2_prefactor_at_300_°C_per_s": "8.5e+12"}, "top_in_rev-vdW-DF2": {"depth_Å": 2.25, "height_over_the_clean_face's_outermost_atoms_Å": -3.02, "nearest_neighbours_Å": {"Si": [1.81, 1.86], "Mo": [1.99]}, "bader_charge_e": -1.52, "largest_move_of_a_film_atom_Å": 0.6, "strain_energy_of_the_film_without_its_guests_on_the_structures_mesh_eV": 1.46, "wavenumbers_cm-1": "412 578", "it_and_its_neighbours_Å": "O 0.00 0.00 -3.02; Si 0.74 -0.84 -4.44; Si -1.72 0.32 -2.37; Mo 0.81 1.82 -3.06"}, "minima_on_its_two_sides_in_rev-vdW-DF2": {"outer": {"is": "shallow", "depth_Å": 1.62, "eV_against_the_top_on_the_structures_mesh": -0.98}, "inner": {"is": "deep", "depth_Å": 2.78, "eV_against_the_top_on_the_structures_mesh": -0.29}}}}, "run_times": ["rev-vdW-DF2 single points on a crystal at several volumes in VASP (3 atoms): 444 s on 16 vCPUs (AMD EPYC).", "RPBE single points on a crystal at several volumes in VASP (3 atoms): 72 s on 16 vCPUs (AMD EPYC).", "BEEF-vdW single points on a crystal at several volumes in VASP (3 atoms): 454 s on 16 vCPUs (AMD EPYC).", "r²SCAN+rVV10 single points on a crystal at several volumes in VASP (3 atoms): 568 s on 16 vCPUs (AMD EPYC).", "a search with the learned potential PET-MAD, 4 runs (68 to 69 atoms): 65 to 373 s each on 16 vCPUs (AMD EPYC).", "rev-vdW-DF2 relaxation of a slab in VASP, with the learned potential PET-MAD choosing the steps, 17 runs (68 to 69 atoms): 254 to 2,181 s each on 16 vCPUs (AMD EPYC, Intel Xeon).", "rev-vdW-DF2 single point on a slab in VASP, with Bader's charges by critic2, 8 runs (68 to 69 atoms): 506 to 669 s each on 16 vCPUs (AMD EPYC, Intel Xeon).", "RPBE, BEEF-vdW and r²SCAN+rVV10 single points on a slab in VASP, 5 runs (68 to 69 atoms): 2,379 to 4,120 s each on 16 vCPUs (AMD EPYC, Intel Xeon).", "rev-vdW-DF2 test for spin in VASP (68 atoms): 1,069 s on 16 vCPUs (AMD EPYC).", "rev-vdW-DF2 test for spin, force constants of a guest, and single point without it in VASP, 5 runs (69 atoms): 1,471 to 1,855 s each on 16 vCPUs (AMD EPYC, Intel Xeon).", "rev-vdW-DF2 band between two minima in VASP, with the learned potential PET-MAD choosing the steps, 2 runs (69 atoms): 3,386 to 7,024 s each on 32 vCPUs (AMD EPYC, Intel Xeon).", "rev-vdW-DF2 relaxation of a molecule, and its single points in four functionals, in VASP, 2 runs (2 to 3 atoms): 132 to 209 s each on 16 vCPUs (AMD EPYC)."]}